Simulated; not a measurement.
{"formula": "BaCuHg2F8", "space_group": "P-1", "property": "effective masses", "method": {"name": "r²SCAN without spin–orbit coupling or phonons, as the bare bands' conductivity masses, averaged over each edge's carriers at 300 K", "program": "The DFT code and BoltzTraP2 26.3.1", "known_error": "We have no test on magnets or on bands as narrow as its holes', whose masses depend strongly on the functional, and whose real carriers often hop as small polarons."}, "notes": ["A carrier's mass is the harmonic mean over directions.", "The distance to the next band is the least at one k-point, among the states within 0.1 eV of the edge.", "Spin–orbit coupling on its heavy atoms can change the masses markedly.", "The moments are held in their order, which a real crystal may have lost at 300 K. Another order, even of nearly the same energy, can halve or double a heavy mass.", "Values are capped at 50 mₑ. A heavier mass is only rough, and the interpolation's noise can make it far too light.", "The remaining notes are on the crystal's structure and ground state.", "r²SCAN can choose the wrong magnetic order, or give one to a crystal that really has none."], "caution": "Some of these results are doubtful; see the notes after them.", "structure": {"cell": {"a": 4.305, "b": 5.498, "c": 7.809, "alpha": 90, "beta": 84.56, "gamma": 87.07}, "sites": [["Ba", "1a", 0, 0, 0], ["Cu", "1b", 0, 0, 0.5], ["Hg", "2i", 0.445, 0.497, 0.2631], ["F", "2i", 0.0685, 0.357, 0.7581], ["F", "2i", 0.1879, 0.1279, 0.2982], ["F", "2i", 0.3274, 0.7486, 0.5051], ["F", "2i", 0.4966, 0.2662, 0.0047]], "relaxed_in": "r²SCAN", "starting_structure": "a calculated one from the Alexandria database"}, "values": {"electron_mass_mₑ": 0.58, "electron_masses_by_direction_mₑ": {"at 16° from the normal to the bc plane": 0.49, "at 15° from the normal to the ab plane": 0.6, "at 19° from b": 0.68}, "electron_density_of_states_mass_mₑ": 0.56, "effective_density_of_conduction_states_at_300_K_per_cm3": 1.1e+19, "distance_to_the_next_conduction_band_of_its_spin_eV": 0.46, "hole_mass_mₑ": 29, "hole_masses_by_direction_mₑ": {"at 2° from [01−1]": 16, "at 4° from the normal to the bc plane": 34, "at 19° from [011]": "over 50"}, "hole_density_of_states_mass_mₑ": 16, "effective_density_of_valence_states_at_300_K_per_cm3": 1.5e+21, "distance_to_the_next_valence_band_of_its_spin_eV": 0.01}, "ground_state": {"method": "r²SCAN", "program": "dft", "energy_above_hull_meV_per_atom": 60, "magnetic_order": "antiferromagnetic"}, "notes_on_the_results": {"notes": ["Holes: 15.8 mₑ at 2° from [01−1], 33.7 at 4° from the normal to the bc plane and 100 at 19° from [011], with a harmonic mean of 29.1. Their density-of-states mass, with all bands and valleys, is 15.5 mₑ. At the edge's own wavevector, the next band of its spin lies 0.09 eV lower. Among the states within 0.1 eV of the edge, that vertical distance falls to about 0.01 eV.", "The gap of these bands, 1.93 eV, is well under HSE06's, 3.74, but HSE06 can overstate the gaps of such compounds, so either may be the nearer.", "The magnetic cell is twice as large as the crystal's primitive cell. That folds the bands, so the next band can be the same one, brought from another wavevector.", "The remaining notes are on the crystal's structure and ground state.", "Without a U, the gap in r²SCAN of a compound with moments on an open d shell can be several times too narrow."]}, "run_times": {"this_property": ["r²SCAN single point with band energies, 5 runs (24 atoms, 108 k-points, spin-polarised): from 57 s (bands at 82 k-points) to 2.6 min (bands at 320 k-points) on 16 vCPUs (Intel Xeon), summing to 9.8 min.", "BoltzTraP2, band interpolation and Boltzmann transport (24 atoms, 10 bands, 591 irreducible k-points): 10 s on 4 vCPUs (Intel Xeon).", "Together these used 2.6 vCPU-hours."]}}